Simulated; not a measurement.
{"formula": "Cs2PdH4", "space_group": "P4_2/mnm", "property": "lattice thermal conductivity", "of": {"temperature_K": 300}, "method": {"name": "the phonons' Boltzmann equation with three-phonon, four-phonon and isotope scattering, and wave-like tunnelling between branches, on forces from r²SCAN+rVV10", "program": "The DFT code, phono3py 4.13 and FourPhonon 1.3, with our own scripts for the force constants", "known_error": "In our tests near 300 K, some in PBEsol, crystals that were too anharmonic for this method or had imaginary modes came out at 0.3 to 4 times the measured value."}, "notes": ["The crystal is taken as perfectly ordered, and any mixing of its elements on one kind of site, as in a solid solution, would usually lower the conductivity, and greatly if their masses differ widely.", "Wavevectors q are in the reciprocal axes of the conventional cell.", "The remaining notes are on the crystal's structure and ground state.", "The gap in r²SCAN+rVV10 is typically 20 to 30% too narrow, by our tests."], "caution": "Some of these results are doubtful; see the notes after them.", "structure": {"cell": {"a": 6.137, "c": 8.741}, "sites": [["Cs", "4d", 0, 0.5, 0.25], ["Pd", "2a", 0, 0, 0], ["H", "4e", 0, 0, 0.1885], ["H", "4f", 0.19, 0.19, 0]], "relaxed_in": "r²SCAN+rVV10", "starting_structure": "a calculated one from the Materials Project"}, "values": {"conductivity_W_per_m_K": null}, "ground_state": {"method": "r²SCAN+rVV10", "program": "dft", "energy_above_hull_meV_per_atom": 0, "magnetic_order": "none"}, "notes_on_the_results": {"notes": ["The conductivity isn't settled, since the calculation gives its phonons a mean width of 10.1% of their frequencies, which is too wide for the method, whose limit is 8%. That width may be the method's error, since the crystal has stiff bonds, with phonons up to 1867 cm⁻¹, and where such bonds swing, as in a molecular ion, this method can overstate four-phonon scattering. Without four-phonon scattering, whose calculated rates are unsure once they are so high, the mean width would be 3.1%. The fitted force constants give no imaginary phonon.", "The solution itself came to 1.51 W/(m K), as a mean over directions. That and the figures below may be far off, and count as no values. In our tests, crystals that were too anharmonic mostly came out at 0.4 to 0.9 times their measured conductivities, but CuI at 4 times. The force constants were fitted to the forces in 72 randomly displaced supercells, with Born charges found by perturbation theory with r²SCAN.", "By direction, the solution came to 1.56 W/(m K) in the plane of a and b, and 1.40 along c.", "The heat capacity is 1.07 MJ/(m³ K). In displacements as large as classical thermal motion's, the cubic forces are 23% of the harmonic ones. The strongest bonds set that figure, which says little of a loosely held atom. Over all the modes, most of which carry little heat, the phonons' widths are on average 10.1% of their frequencies, and would be 3.1% without four-phonon scattering. Four-phonon collisions make 17% of the scattering of those that carry the heat.", "Half of the heat is carried by phonons below 28 cm⁻¹, and nine tenths below 57, in a spectrum that reaches 1867 and whose widest gap runs from 814 to 1483. Half is carried by free paths of over 14 nm, in modes that hold 2.5% of the heat capacity. Half is carried by phonons that are faster than 1.1 km/s, and half by those that live longer than 13 ps. These medians follow whichever modes still carry the heat, so more scattering can raise them.", "By frequency, in steps of 10 cm⁻¹ from zero, the shares of the heat are 14, 22, 20, 21, 8, 8 and 4%, with 4% above 70. By branch, counted from the lowest at each wavevector, the first 6 carry 24, 22, 23, 5, 4 and 1%, and the other 36 together 20%.", "These are the 8 modes with the largest shares of the heat on this mesh of 567 wavevectors, each with its number of equivalent wavevectors, its frequency, speed and lifetime, and their joint share: branch 2 at q = (1/9, 0, 0), ×4, 7 cm⁻¹, 1.2 km/s, 250 ps, 5.2%; branch 1 at q = (1/9, 0, 1/7), ×8, 9 cm⁻¹, 1.1 km/s, 93 ps, 2.7%; branch 3 at q = (1/9, 0, 0), ×4, 15 cm⁻¹, 2.5 km/s, 27 ps, 2.4%; branch 3 at q = (0, 0, 1/7), ×2, 12 cm⁻¹, 2.1 km/s, 82 ps, 2.4%; branch 3 at q = (2/9, 1/9, 1/7), ×16, 34 cm⁻¹, 2.1 km/s, 14 ps, 2.3%; branch 3 at q = (1/9, 0, 1/7), ×8, 18 cm⁻¹, 2.3 km/s, 18 ps, 2.2%; branch 3 at q = (1/9, 1/9, 1/7), ×8, 23 cm⁻¹, 2.2 km/s, 20 ps, 2.2%; branch 2 at q = (1/9, 0, 1/7), ×8, 9 cm⁻¹, 1.2 km/s, 58 ps, 1.9%. The modes nearest Γ also stand for the longer waves that the mesh misses, so their shares, and those of the lowest frequencies, depend on the mesh. The four-phonon rates are sampled at random, so the lifetime and share of a mode that is scattered mostly that way can be far off.", "It would be 22% higher without four-phonon scattering, the same with one isotope of each element, and 2% lower by relaxation times, which treat every collision as resisting the flow. Tunnelling between modes gives 22% of it, or 0.33 W/(m K), which is left out of the shares of the heat above. Our own correction for the longest sound waves, which phono3py's mesh samples poorly, gives 8% of the conductivity. In grains of 100 nm, whose walls scatter every phonon, it is 1.22 W/(m K), or 81% as much. That includes 0.33 W/(m K) of tunnelling, which was calculated again with the walls' scattering added to the modes' widths. Of the heat in those grains, tunnelling aside, half is carried below 31 cm⁻¹ and nine tenths below 59, and the lowest three branches carry 62%. With tunnelling, the conductivity within such a grain is 1.24 W/(m K) along a, 1.24 along b and 1.17 along c. Tunnelling isn't calculated again for the mean values without four-phonon scattering and with one isotope of each element, but is held at 0.33 W/(m K).", "By the fitted force constants, the lowest optical mode at Γ is 35 cm⁻¹, moving the atoms mostly perpendicular to c, with 99% of its kinetic energy on Cs; and the lowest mode of the waves that double the cell, at Z, is 17 cm⁻¹, moving the atoms mostly perpendicular to c, with 77% of its kinetic energy on Cs and 22% on Pd. Under 40 cm⁻¹ the fit can be off by tens of cm⁻¹, and can hide a weak instability. A mode can be low because its atoms are heavy, so these shares needn't show which atom is held most loosely.", "At 300 K its phonons are strongly damped. Heat then also shifts their frequencies, which is left out, and can change the value by a third or more. The widths and the four-phonon share may be too high, and the conductivity too low, since the crystal has stiff bonds, with phonons up to 1867 cm⁻¹, and where such bonds swing, as in a molecular ion, this method can overstate four-phonon scattering. Hydrogen's zero-point motion is large, and its effect on the force constants is left out. In our test, r²SCAN gave LiH 1.5 times its measured conductivity, and NaH 3 times a pressed pellet's.", "A separate calculation of its harmonic spectrum, by frozen waves, found no imaginary mode at its own wavevectors."]}, "run_times": {"this_property": ["Drawing of randomly displaced supercells: 1 s on 4 vCPUs (Intel Xeon).", "r²SCAN+rVV10 single point, 76 runs: from 7 s (42 atoms, 2×2×2 k-mesh) to 21 s (70 atoms, 2×2×2 k-mesh) on 16 vCPUs (AMD EPYC), summing to 15 min.", "r²SCAN DFPT permittivity and Born charges with their ground state (14 atoms, 36 k-points, further k-points of its own for the field's response): 12 s on 16 vCPUs (AMD EPYC).", "phono3py and FourPhonon, phonon Boltzmann transport with three-phonon scattering and randomly sampled four-phonon processes, after a fit of force constants to given forces (14 atoms, 567 three-phonon q-points): 2.4 min on 16 vCPUs (Intel Xeon).", "Together these used 4.7 vCPU-hours."]}}